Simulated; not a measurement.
{"formula": "Cu3Fe(PO4)4", "space_group": "Pm", "property": "dielectric response", "method": {"name": "PBEsol+U (U = 3.5 eV on Fe) perturbation theory, at 0 K", "program": "dft", "known_error": "In our tests of PBEsol on magnetic insulators, nearly all with a U, the electronic permittivity was typically 17% above the measured one (17 crystals, whose mean errors ran from 5 to 40%), and the static one typically 15% off, mostly too high, and at worst by about 43% (19, many measured at room temperature)."}, "notes": ["The remaining notes are on the crystal's structure and ground state.", "r²SCAN binds monovalent Cu in oxides too weakly against divalent Cu and the metal, by about 0.1 eV for each Cu atom in our test against measurement. So it makes Cu₂O unstable against CuO and Cu, though the real one is stable.", "In our tests on oxides, the gap in r²SCAN with a U missed measured ones by 0.5 eV on average, and was about as often too wide as too narrow.", "r²SCAN+U can choose the wrong magnetic order, or give one to a crystal that really has none."], "structure": {"cell": {"a": 5.059, "b": 5.923, "c": 9.924, "beta": 93.05}, "sites": [["Cu", "1a", 0, 0, 0], ["Cu", "1a", 0.2303, 0, 0.499], ["Cu", "1b", 0.502, 0.5, 0.8786], ["Fe", "1b", 0.835, 0.5, 0.3978], ["P", "1a", 0.4189, 0, 0.8037], ["P", "1a", 0.7984, 0, 0.2929], ["P", "1b", 0.3251, 0.5, 0.5805], ["P", "1b", 0.9519, 0.5, 0.0791], ["O", "1a", 0.1024, 0, 0.3265], ["O", "1a", 0.1231, 0, 0.8285], ["O", "1a", 0.447, 0, 0.6497], ["O", "1a", 0.7754, 0, 0.1376], ["O", "1b", 0.0097, 0.5, 0.2308], ["O", "1b", 0.2723, 0.5, 0.7308], ["O", "1b", 0.6152, 0.5, 0.5569], ["O", "1b", 0.6494, 0.5, 0.0512], ["O", "2c", 0.0876, 0.2997, 0.0112], ["O", "2c", 0.1582, 0.307, 0.5073], ["O", "2c", 0.5749, 0.1986, 0.8687], ["O", "2c", 0.6686, 0.209, 0.3517]], "relaxed_in": "r²SCAN+U (U = 2.5 eV on Fe)", "starting_structure": "a calculated one from the Materials Project"}, "values": {"static_permittivity": null, "electronic_permittivity": null, "ionic_permittivity": null, "refractive_index": null, "principal_refractive_indices": null, "birefringence": null, "reflectance_below_the_gap": null, "electronic_polarisability_Å3_per_formula_unit": null, "static_permittivity_tensor": null, "electronic_permittivity_tensor": null, "born_charges_e": null, "infrared_active_frequencies_cm-1": null, "permittivity_that_each_adds": null, "other_optical_frequencies_cm-1": null, "highest_polar_longitudinal_frequency_cm-1": null}, "ground_state": {"method": "r²SCAN+U", "program": "dft", "energy_above_hull_meV_per_atom": 76, "magnetic_order": "antiferromagnetic"}, "notes_on_the_results": {"notes": ["No permittivity is given. In r²SCAN+U the gap is under 0.3 eV, so the crystal was relaxed again in PBEsol+U, with a U of 3.5 eV on Fe. These results are for that crystal, and the structure that is given is the one from which it began. The new cell is 1.6% larger. In PBEsol+U the crystal has no gap, so it screens a steady field completely."]}, "run_times": {"this_property": ["PBEsol+U single point, 3 runs (48 atoms, spin-polarised): from 25 s (18 k-points) to 57 s (180 k-points) on 16 vCPUs, summing to 2.0 min.", "PBEsol+U search for the lowest filling of the orbitals (48 atoms, 9 k-points, spin-polarised, light settings): 71 s on 4 vCPUs (Intel Xeon).", "PBEsol+U relaxation (48 atoms, 96 k-points, spin-polarised, 7 steps): 3.4 min on 16 vCPUs (Intel Xeon).", "PBEsol+U single point with band energies (48 atoms, 180 k-points, bands at 129 k-points, spin-polarised): 5.1 min on 16 vCPUs (Intel Xeon).", "Together these used 2.9 vCPU-hours."]}}